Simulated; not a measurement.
{"formula": "Y4SnTe2S", "space_group": "Imma", "property": "optical response and colour of a metal", "method": {"name": "r²SCAN+rVV10", "program": "dft", "known_error": "In our tests on 21 metals, its reflectance near 633 nm missed the measured one by 4 percentage points in the median, but by 19 to 28 in copper, TiN and AuAl₂, and in an earlier test by 38 in VN."}, "notes": ["The spectrum is that of independent particles, without local fields or spin–orbit coupling. The free electrons' damping isn't calculated, but taken as 0.1 eV. The transitions between bands are smeared by 0.1 eV, and their lifetimes, which would smooth peaks and dips, are left out.", "A reflectance is a flat surface's at normal incidence, and the colour is that of its mirror reflection in daylight. They and ε are means over polarisations. The film is free-standing and has that mean ε, and the sunlight is AM1.5G. The sphere is far smaller than the wavelength, and a value for a range is a mean over photon energy.", "The lowest plasmon is taken as the first energy at which ε₁ rises through zero with an ε₂ under 2, or under 5 if that zero is sharp. The strongest peak of energy loss can lie far higher. Over 8 eV ε₁ often grazes zero, so the plasmon can be many eV wide, and another zero could have counted. Its energy hasn't been tested against measurement."], "values": {"unscreened_plasma_energy_of_free_electrons_eV": 3.23, "least_unscreened_plasma_energy_over_polarisations_eV": 2.93, "polarisation_of_plasmon_and_onset": "along c", "lowest_plasmon_eV": 15.73, "interband_onset_eV": null, "reflectance_percent": {"450 nm": 32, "550 nm": 33, "633 nm": 34, "650 nm": 34}, "permittivity_at_633_nm": {"ε1": 3.9, "ε2": 8.5}, "interband_ε2": {"0.5 eV": 14, "0.75 eV": 11, "1 eV": 11, "1.25 eV": 9.9, "1.5 eV": 8.6, "2 eV": 8.3, "3 eV": 7.2, "5 eV": 8.5}, "colour_CIELAB": {"L*": 64, "a*": -1, "b*": 1, "C*": 1}, "sunlight_absorbed_by_an_opaque_piece_percent": 59, "daylight_through_a_10_nm_film_percent": 46, "width_of_hyperbolic_range_eV": 0.0, "absorption_of_a_small_sphere_in_water_um2_per_um3": {"400 to 700 nm": 18, "700 to 1350 nm": 12}, "mean_interband_ε2_from_800_to_2500_nm": 10}, "structure": {"cell": {"a": 8.467, "b": 8.566, "c": 12.039}, "sites": [["Y", "8h", 0, 0.0255, 0.7548], ["Y", "8i", 0.2414, 0.25, 0.9879], ["Sn", "4a", 0, 0, 0], ["Te", "4b", 0, 0, 0.5], ["Te", "4c", 0.25, 0.25, 0.25], ["S", "4d", 0.25, 0.25, 0.75]], "relaxed_in": "r²SCAN+rVV10", "starting_structure": "a calculated one from the Alexandria database"}, "ground_state": {"method": "r²SCAN+rVV10", "program": "dft", "energy_above_hull_meV_per_atom": 51, "magnetic_order": "none"}, "notes_on_the_results": {"notes": ["The free electrons' plasma energy is 3.23 eV (3.3 along a, 2.9 along b and 3.4 along c). The plasmon is given for light polarised along c, where the crystal conducts best. That polarisation's ε₁ first rises through zero at 1.23 eV, but with an ε₂ of 7.3 that is too damped to count as a plasmon. The lowest zero that is sharp, or has little loss, is the plasmon at 15.73 eV.", "Up to 8 eV, the mean ε₂ of the transitions between bands has a local peak of 8.6 at 4.9 eV. For light polarised along c, the ε₂ of the transitions between bands is already over 1 at 0.3 eV, the lowest energy that is looked at, so no onset is given. A clear window, in which it stays under 1 just above the plasmon, is looked for only where the plasmon lies under 5 eV.", "At 633 nm, depending on the polarisation, it reflects 33% along a, 37% along b and 32% along c, a contrast of 5 points.", "The absorption of a small sphere of it in water has no strong, clear peak between 0.5 and 5 eV, but rises to 44 μm² per μm³ by 5 eV. The sphere's plasmon needs ε₁ near −3.5 and a small ε₂.", "From 6.26 eV to 6.87 eV, ε₁ is negative for one polarisation and positive for another, and that is the widest of several such stretches. But to count as hyperbolic it has to be larger in size than ε₂ in both, and no such range is 0.05 eV wide. Within that stretch it comes nearest at 6.40 eV, where ε is 0.45 + 7.0i along a, −0.46 + 7.0i along b and −0.04 + 6.5i along c."]}, "run_times": {"this_property": ["r²SCAN+rVV10 single point with independent-particle optics (16 atoms, 5×5×5 k-mesh, 256 bands, k·p interpolation between the k-points): 53 s on 16 vCPUs (AMD EPYC)."]}}